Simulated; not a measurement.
{"guest": "O", "face": "ε-TaN(10-11)", "about": "O on the face and between the atoms under it. That bears on whether it gathers at the face of a growing film of TaN, or is buried in it. The face was cut from the crystal with a = 5.21, c = 2.91 Å, with N outermost.", "coverage": "1 O atom in the cell, or 1.2 on each nm²", "method": "Plane-wave PAW DFT in VASP 6.6.1, with its usual datasets at 450 eV. rev-vdW-DF2 made the structures, from the proposals of the learned potential PET-MAD. RPBE, BEEF-vdW and r²SCAN+rVV10 are single points on those, with all lengths scaled to each one's own lattice. The face is an ideal one, in a small cell with no other defect, and energies are electronic unless they say otherwise. The slab is Ta45N45, 11.6 Å thick with its lowest 33 atoms held, in a cell of 0.84 nm² by 25.2 Å. Its k-mesh is 2×2 shifted for structures and 4×4 shifted for energies, which are extrapolated from a Gaussian smearing of 0.2 eV, and have a dipole correction. The slab's runs have no spin, and each state was tested for a magnet from one start in rev-vdW-DF2. Against rev-vdW-DF2's, lengths are +0.8% in RPBE, +0.4% in BEEF-vdW, -0.2% in r²SCAN+rVV10. A depth is measured from the surface that a ball of radius 4 Å traces as it rolls over the film's nuclei. An atom is on the face where that is negative, shallow down to 2.15 Å, and deep from there to 4.3 Å.", "search": "PET-MAD relaxed 224 starts of the atom, on the face and under it, and found 35 minima that leave the other atoms on their sites. DFT relaxed the lowest few of each zone. A zone's state is the lowest that ended there. Any structure in which whole planes of the film had slid was set aside, even if lower, since these values are for the unfaulted film. PET-MAD then tried 96 bands between near minima, and 48 pushes of the atom. A top is the highest saddle that DFT converged on the lowest route that was found between two states, and was followed down on both sides. A route may begin at any site on the face whose depth is less than −0.8 Å, since moves along the face are taken to be easier. A lower state or route may exist, and a hop this near the face needn't have the bulk's barrier.", "known_errors": ["Our check against measurements, mostly quoted ones, had only lone atoms in pure metals, with no halogen and only two on a lattice site. It added the interstitials' zero-point energies. For the deepest H's energy against the enthalpy of solution in the bulk, in 14 cases (H), rev-vdW-DF2 was off by a mean 0.11 eV (24% of their mean size), and by 21% in the changes between them, which met our mark. The first figure is 42% in RPBE, 52% in BEEF-vdW and 23% in r²SCAN+rVV10. For the face's state against the deepest, beside the enthalpy of segregation, in 15 cases (C, S, Si and H), rev-vdW-DF2 was off by a mean 0.29 eV (23% of their mean size), and by 56% in the changes between them, which missed our mark. The first figure is 25% in RPBE, 25% in BEEF-vdW and 30% in r²SCAN+rVV10. Those on a lattice site were off by 0.70 eV (50%) and 0.75 eV (79%), against measurements that we had marked beforehand as weak.", "For the barriers against measured ones, most of which are of diffusion in the bulk and were set beside the inner hop's, in 15 cases (C, H, N and O), rev-vdW-DF2 was off by a mean 0.24 eV (18% of their mean size), and by 34% in the changes between them, which missed our mark. The first figure is 17% in RPBE, 19% in BEEF-vdW and 19% in r²SCAN+rVV10.", "In random samples, the differences between a case's states and tops moved by a mean 0.01 eV (1% of their mean size) and at most 0.10 eV, in 174 cases, with two more k-points each way in rev-vdW-DF2. Lone atoms' formation energies then moved by a mean 0.01 eV (1% of their mean size) and at most 0.14 eV, in 171 cases. The Bader charges' grid wasn't tested.", "Our DFT code, a second code with its own datasets, differed on the energies between states and tops by a mean 0.02 eV (1% of their mean size) and at most 0.14 eV, in 122 cases, and in r²SCAN+rVV10 by a mean 0.02 eV (1% of their mean size) and at most 0.15 eV, in 122 cases. It didn't repeat the formation energies.", "On lattice sites, a larger slab moved those differences in rev-vdW-DF2 by a mean 0.11 eV (13% of their mean size) and at most 0.53 eV, in 18 cases, and the formation energies by a mean 0.09 eV (5% of their mean size) and at most 0.59 eV, in 20 cases.", "Between the atoms, a larger slab moved those differences in rev-vdW-DF2 by a mean 0.08 eV (4% of their mean size) and at most 0.37 eV, in 9 cases, and the formation energies by a mean 0.05 eV (4% of their mean size) and at most 0.20 eV, in 9 cases.", "With three times the starts, on the same potential, 1 of 119 states and 1 of 15 tops were new or over 0.05 eV lower."], "states": {"on the face": {"formation_energy_eV": {"from": "H2O less H2, in the gas", "rev-vdW-DF2": -2.32, "RPBE": -1.96, "BEEF-vdW": -2.26, "r²SCAN+rVV10": -2.43, "range": "0.47 eV, 21% of their mean size", "signs": "agree"}, "in_rev-vdW-DF2": {"depth_Å": -1.43, "height_over_the_clean_face's_outermost_atoms_Å": 0.46, "nearest_neighbours_Å": {"Ta": [1.93, 2.04]}, "bader_charge_e": -1.11, "largest_move_of_a_film_atom_Å": 0.08, "strain_energy_of_the_film_without_its_guests_on_the_structures_mesh_eV": 0.18, "wavenumbers_cm-1": "232 443 615", "it_and_its_neighbours_Å": "O 0.00 0.00 0.46; Ta -1.61 0.43 -0.49; Ta 1.23 -0.03 -1.16"}}, "shallow": {"formation_energy_eV": {"from": "H2O less H2, in the gas", "rev-vdW-DF2": 0.14, "RPBE": 0.78, "BEEF-vdW": 0.39, "r²SCAN+rVV10": 0.1, "range": "0.68 eV, 193% of their mean size", "signs": "agree"}, "energy_over_that_on_the_face_eV": {"rev-vdW-DF2": 2.46, "RPBE": 2.75, "BEEF-vdW": 2.64, "r²SCAN+rVV10": 2.53, "range": "0.29 eV, 11% of their mean size", "signs": "agree"}, "in_rev-vdW-DF2": {"depth_Å": 0.38, "height_over_the_clean_face's_outermost_atoms_Å": -1.33, "nearest_neighbours_Å": {"Ta": [2.01, 2.01, 2.03, 2.13], "N": [2.36, 2.38, 2.39, 2.43, 2.44]}, "bader_charge_e": -1.2, "largest_move_of_a_film_atom_Å": 0.25, "strain_energy_of_the_film_without_its_guests_on_the_structures_mesh_eV": 0.84, "wavenumbers_cm-1": "432 655 727", "it_and_its_neighbours_Å": "O 0.00 0.00 -1.33; Ta 1.57 -1.25 -1.24; Ta -1.67 -0.72 -0.46; Ta 0.35 1.93 -0.79; Ta -0.47 0.61 -3.32; N -1.42 1.23 0.10; N -0.51 -2.29 -1.77; N 2.16 0.86 -0.79; N -2.20 -0.02 -2.37; N 1.24 -0.55 -3.36"}}, "deep": {"formation_energy_eV": {"from": "H2O less H2, in the gas", "rev-vdW-DF2": 0.03, "RPBE": 0.69, "BEEF-vdW": 0.28, "r²SCAN+rVV10": -0.06, "range": "0.75 eV, 283% of their mean size", "signs": "differ"}, "energy_over_that_on_the_face_eV": {"rev-vdW-DF2": 2.35, "RPBE": 2.66, "BEEF-vdW": 2.53, "r²SCAN+rVV10": 2.37, "range": "0.31 eV, 13% of their mean size", "signs": "agree"}, "in_rev-vdW-DF2": {"depth_Å": 2.84, "height_over_the_clean_face's_outermost_atoms_Å": -3.88, "nearest_neighbours_Å": {"Ta": [2.03, 2.04, 2.05, 2.05], "N": [2.38, 2.38, 2.38, 2.39, 2.42, 2.45]}, "bader_charge_e": -1.18, "largest_move_of_a_film_atom_Å": 0.11, "strain_energy_of_the_film_without_its_guests_on_the_structures_mesh_eV": 0.49, "wavenumbers_cm-1": "633 672 685", "it_and_its_neighbours_Å": "O 0.00 0.00 -3.88; Ta 0.48 1.87 -3.26; Ta 1.47 -1.39 -3.67; Ta -1.49 -0.95 -2.84; Ta -0.46 0.52 -5.81; N -1.27 1.22 -2.28; N -2.19 -0.13 -4.82; N 2.20 0.67 -3.27; N 1.27 -0.66 -5.80; N -0.45 -2.35 -4.24; N 0.45 -1.08 -1.73"}}}, "barriers": {"rates": "By transition-state theory for one atom, at kT/h over the highest in free energy of the top and the two states, with no tunnelling or count of equivalent paths. Only that atom vibrates, harmonically and as in rev-vdW-DF2, with modes under 50 cm⁻¹ raised to that. At a top it has the two modes across its own motion.", "°C": [200, 300, 400], "from the face to the shallow state": {"route": "PET-MAD's route has 1 saddle. DFT tried the tops of 2 routes.", "inward": {"barrier_eV": {"rev-vdW-DF2": 2.63, "RPBE": 2.77, "BEEF-vdW": 2.7, "r²SCAN+rVV10": 2.67, "range": "0.14 eV, 5% of their mean size"}, "rev-vdW-DF2_zero_point_change_to_the_top_eV": 0.01, "rev-vdW-DF2_prefactor_at_300_°C_per_s": "4.0e+12", "log10_rate_constant_per_s": {"rev-vdW-DF2": [-15.5, -10.6, -7.1], "RPBE": [-17.0, -11.8, -8.2], "BEEF-vdW": [-16.2, -11.2, -7.7], "r²SCAN+rVV10": [-15.9, -10.9, -7.5], "range": [1.5, 1.2, 1.1]}}, "outward": {"barrier_eV": {"rev-vdW-DF2": 0.17, "RPBE": 0.02, "BEEF-vdW": 0.05, "r²SCAN+rVV10": 0.14, "range": "0.15 eV, of values near zero"}, "rev-vdW-DF2_zero_point_change_to_the_top_eV": -0.02, "rev-vdW-DF2_prefactor_at_300_°C_per_s": "7.7e+12", "log10_rate_constant_per_s": {"rev-vdW-DF2": [11.3, 11.6, 11.8], "RPBE": [12.8, 12.9, 12.9], "BEEF-vdW": [12.5, 12.6, 12.7], "r²SCAN+rVV10": [11.6, 11.9, 12.1], "range": [1.5, 1.3, 1.1]}}, "top_in_rev-vdW-DF2": {"depth_Å": -0.17, "height_over_the_clean_face's_outermost_atoms_Å": -0.82, "nearest_neighbours_Å": {"Ta": [1.95, 1.97, 2.06], "N": [2.31, 2.34]}, "bader_charge_e": -1.18, "largest_move_of_a_film_atom_Å": 0.32, "strain_energy_of_the_film_without_its_guests_on_the_structures_mesh_eV": 1.22, "wavenumbers_cm-1": "655 802", "it_and_its_neighbours_Å": "O 0.00 0.00 -0.82; Ta 1.52 -1.14 -1.25; Ta -1.84 -0.58 -0.45; Ta 0.23 2.04 -0.75; N -1.57 1.42 0.11; N 2.10 1.03 -0.80"}, "minima_on_its_two_sides_in_rev-vdW-DF2": {"outer": {"is": "on the face", "depth_Å": -1.43, "eV_against_the_top_on_the_structures_mesh": -2.64}, "inner": {"is": "shallow", "depth_Å": 0.38, "eV_against_the_top_on_the_structures_mesh": -0.2}}}, "from the shallow state to the deep state": {"route": "PET-MAD's route has 9 saddles, of which DFT tried the highest 4. DFT tried the tops of 3 routes.", "inward": {"no_single_barrier_or_rate": "In rev-vdW-DF2 on the structures' mesh, the route passes a minimum 2.45 eV under this state, at a depth of -1.4 Å, from which it has to climb 3.98 eV. That minimum would hold the atom, and the top's height wouldn't give the time that this way takes.", "top_over_this_state_eV": {"rev-vdW-DF2": 1.5, "RPBE": 0.89, "BEEF-vdW": 1.04, "r²SCAN+rVV10": 1.4, "range": "0.61 eV, 51% of their mean size"}}, "outward": {"no_single_barrier_or_rate": "In rev-vdW-DF2 on the structures' mesh, the route passes a minimum 2.34 eV under this state, at a depth of -1.4 Å, from which it has to climb 2.64 eV. That minimum would hold the atom, and the top's height wouldn't give the time that this way takes.", "top_over_this_state_eV": {"rev-vdW-DF2": 1.6, "RPBE": 0.99, "BEEF-vdW": 1.15, "r²SCAN+rVV10": 1.56, "range": "0.61 eV, 46% of their mean size"}}, "top_in_rev-vdW-DF2": {"depth_Å": 1.03, "height_over_the_clean_face's_outermost_atoms_Å": -1.41, "nearest_neighbours_Å": {"Ta": [1.97, 2.03, 2.13, 2.42]}, "bader_charge_e": -1.25, "largest_move_of_a_film_atom_Å": 1.86, "strain_energy_of_the_film_without_its_guests_on_the_structures_mesh_eV": 2.8, "wavenumbers_cm-1": "450 682", "it_and_its_neighbours_Å": "O 0.00 0.00 -1.41; Ta -0.25 1.07 -3.04; Ta 1.51 -1.05 -0.56; Ta -1.77 -1.15 -1.16; Ta 0.54 2.16 -0.47"}, "minima_on_its_two_sides_in_rev-vdW-DF2": {"outer": {"is": "with one of the film's atoms moved by over 1.5 Å", "depth_Å": 0.0, "eV_against_the_top_on_the_structures_mesh": -1.77}, "inner": {"is": "with one of the film's atoms moved by over 1.5 Å", "depth_Å": 1.4, "eV_against_the_top_on_the_structures_mesh": -1.6}}}}, "doubts": ["Some of these results are doubtful; see the notes after them."], "notes_on_the_results": {"doubts": ["The shallow state isn't the lowest that was found. A structure with one of the film's atoms moved by over 1.5 Å lies 0.85 eV lower, in rev-vdW-DF2 on the structures' mesh, and such structures weren't sought for themselves.", "The top before the deep state has a minimum on its outer side that lies 0.23 eV under that side's state, so the barrier from there is that much higher."]}, "run_times": ["rev-vdW-DF2 single points on a crystal at several volumes in VASP (6 atoms): 472 s on 16 vCPUs (AMD EPYC).", "RPBE single points on a crystal at several volumes in VASP (6 atoms): 100 s on 16 vCPUs (AMD EPYC).", "BEEF-vdW single points on a crystal at several volumes in VASP (6 atoms): 478 s on 16 vCPUs (AMD EPYC).", "r²SCAN+rVV10 single points on a crystal at several volumes in VASP (6 atoms): 345 s on 16 vCPUs (Intel Xeon).", "a search with the learned potential PET-MAD, 6 runs (90 to 91 atoms): 23 to 5,962 s each on 16 vCPUs (AMD EPYC, Intel Xeon).", "rev-vdW-DF2 relaxation of a slab in VASP, with the learned potential PET-MAD choosing the steps, 11 runs (90 to 91 atoms): 576 to 1,393 s each on 16 vCPUs (AMD EPYC, Intel Xeon).", "rev-vdW-DF2 single point on a slab in VASP, with Bader's charges by critic2, 8 runs (90 to 91 atoms): 868 to 1,909 s each on 16 vCPUs (AMD EPYC, Intel Xeon).", "RPBE, BEEF-vdW and r²SCAN+rVV10 single points on a slab in VASP, 6 runs (90 to 91 atoms): 3,235 to 6,080 s each on 16 vCPUs (AMD EPYC, Intel Xeon).", "rev-vdW-DF2 test for spin in VASP (90 atoms): 1,275 s on 16 vCPUs (Intel Xeon).", "rev-vdW-DF2 test for spin, force constants of a guest, and single point without it in VASP, 5 runs (91 atoms): 1,747 to 3,049 s each on 16 vCPUs (AMD EPYC, Intel Xeon).", "rev-vdW-DF2 search for a saddle in VASP, with the learned potential PET-MAD choosing the steps, 10 runs (91 atoms): 1,349 to 2,509 s each on 16 vCPUs (AMD EPYC, Intel Xeon).", "rev-vdW-DF2 relaxations from a saddle's two sides in VASP, with the learned potential PET-MAD choosing the steps, 2 runs (91 atoms): 2,186 to 4,256 s each on 16 vCPUs (AMD EPYC, Intel Xeon).", "rev-vdW-DF2 relaxation of a molecule, and its single points in four functionals, in VASP, 2 runs (2 to 3 atoms): 132 to 209 s each on 16 vCPUs (AMD EPYC)."]}